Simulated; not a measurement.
{"formula": "GdFe2", "space_group": "Fd-3m", "property": "relaxed structure and ground state", "method": {"name": "PBEsol", "program": "VASP 6.6.1", "in_general": "The crystal is relaxed with density functional theory in VASP, a plane-wave PAW code, using PBEsol, a GGA functional, with spin. DFT starts from a learned potential's guess (PET-MAD or PET-OMat) where that lies near the starting structure, and from the starting structure too where the guess goes far. A few collinear magnetic orders are tried wherever a moment survives, and the relaxation keeps the starting symmetry unless such an order lowers it. All this is at 0 K, for perfectly ordered crystals, without zero-point energy, spin–orbit coupling, a Hubbard U or long-range dispersion forces. VASP gives the energies, forces and stresses, and our own optimiser moves the atoms and the cell, with the stress corrected for the finite cutoff."}, "values": {"volume_Å3_per_atom": 15.04, "density_g_per_cm3": 9.9, "formation_energy_eV_per_atom": -0.064, "band_gap_eV": 0.0, "magnetic_order": "ferrimagnetic", "net_spin_moment_μB_per_formula_unit": 4.15, "largest_atomic_spin_moment_μB": 7.2}, "structure": {"origin_choice": 2, "cell": {"a": 7.12}, "sites": [["Gd", "8a", 0.125, 0.125, 0.125], ["Fe", "16d", 0.5, 0.5, 0.5]], "relaxed_in": "PBEsol", "starting_structure": "a calculated one from the Materials Project", "before_relaxation": {"space_group": "Fd-3m", "origin_choice": 2, "cell": {"a": 7.38}, "sites": [["Gd", "8a", 0.125, 0.125, 0.125], ["Fe", "16d", 0.5, 0.5, 0.5]]}}, "notes_on_the_results": {"notes": ["Relaxed GdFe₂: space group Fd-3m, 6 atoms in the primitive cell, 15.04 Å³ per atom, 9.90 g/cm³", "Neighbours: Gd has 12 Fe at 2.95 Å and 4 Gd at 3.08 Å. Fe has 6 Fe at 2.52 Å and 6 Gd at 2.95 Å [icosahedron].", "Formation energy: −0.064 eV per atom, from hcp Gd (space group P6_3/mmc, antiferromagnetic in PBEsol, unlike the real metal) and hcp Fe (space group P6_3/mmc, antiferromagnetic in PBEsol, unlike the real metal; PBEsol puts this form 36 meV per atom lower than bcc Fe).", "Magnetism: ferrimagnetic, with a net moment of 4.15 μB per formula unit (μ₀M = 1.071 T). Spins are parallel out to 2.52 Å, and opposed in all of the Fe–Gd pairs at 2.95 Å and in none of the Gd–Gd pairs at 3.08 Å. The moments within atomic spheres, whose radii are about 0.4 of each atom's shortest bond and so grow with it, are Gd 7.20, Fe −1.74 μB.", "This is the lowest state found from 18 collinear starts. On the structure relaxed from parallel spins, rougher runs with fewer k-points give the states these energies in meV per Gd or Fe atom, by the share of pairs that are opposed: this order (none of Fe–Fe at 2.52 Å, none of Gd–Gd at 3.08 Å and all of Fe–Gd at 2.95 Å), −85; none of Fe–Fe at 2.52 Å, all of Gd–Gd at 3.08 Å and half of Fe–Gd at 2.95 Å, −40; 1/4 of Fe–Fe at 2.52 Å, 3/4 of Gd–Gd at 3.08 Å and 5/8 of Fe–Gd at 2.95 Å, −4.4; parallel, 0. With the full k-points, and relaxed only where that promised a gain, this state lies 85 meV per Gd or Fe atom below parallel spins. Relaxing this order promised next to no gain, so its structure is the one to which the parallel start relaxed. The list leaves out further states, from +19.2 up.", "Band gap (PBEsol): none, so it is a metal. The density of states at the Fermi level, averaged over about 0.1 eV, is 0.91 per eV per atom. Its spin polarisation is 6%, in favour of the minority spin."]}, "run_times": {"this_calculation": ["VASP, PBEsol single point, 24 runs (spin-polarised): from 38 s (6 atoms, 4×4×4 k-mesh, light settings) to 44 min (12 atoms, 240 k-points) on 16 vCPUs, summing to 3.8 h.", "The learned potential PET-OMat, finite-difference Hessian to precondition DFT's relaxation, 2 runs: 8 s (6 atoms) and 12 s (12 atoms) on 4 vCPUs (AMD EPYC).", "VASP, PBEsol relaxation, 2 runs (spin-polarised): 6.1 min (6 atoms, 6×6×6 k-mesh, 6 steps) and 76 min (12 atoms, 108 k-points, 4 steps) on 16 vCPUs.", "VASP, PBEsol single point with band energies (6 atoms, 8×8×8 k-mesh, bands at 68 k-points, spin-polarised): 8.4 min on 16 vCPUs (Intel Xeon).", "Together these used 85 vCPU-hours."]}}